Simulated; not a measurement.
{"material": "W(110) on Ta-ended TaN(0001) (ε-TaN structure)", "family": "metal films on conducting carbides and nitrides", "design": {"metal": "W(110)", "substrate": "epsilon-TaN(0001):Ta"}, "interface": "W(110) on Ta-ended TaN(0001) (ε-TaN structure)", "metal_structure": "bcc", "model": "A clean film on a clean face, at 0 K. It is strained to a common cell with at least six of its atoms to a layer, and never to a smaller one or a multiple of that, even where the two lattices match, so it usually meets the face at many different sites. The work of adhesion is the work to part them, or twice the metal's surface energy if that is less. The contact angle follows from it by the Young–Dupré equation.", "method": "r²SCAN+rVV10 with PAW at 450 eV, in the DFT code. The learned potential PET-MAD searched for the face's reconstruction and the film's placing, and DFT relaxed the lowest that it found, with the ceramic's lower half held and the film's outer layers rigid. There is no dipole correction. Each material's crystal and surface energy, and an insulator's band edges, were calculated once beforehand, and aren't among this design's timed runs.", "check_against_measurements": {"summary": "The work of adhesion was compared with published wetting, mostly read at second hand (Samsonov 1980, Xiao 1996, Nicholas 1998, Frage 2002, and others). Nearly all is of liquid drops, whose works were divided by 0.78, the median ratio of the liquids' measured tensions to the calculated surface energies. Only six pairs on these crystals were scored, too few for a verdict. Changes between Ag, Cu, Co and Ni on TiN were 0.89 J/m² off, against 1.68 for predicting none. The one change of substrate was 2.7 J/m² off, against a single doubtful angle for Co on ZrN, so the least change is supported only for a change of metal. On TiN and TiC, Ag, Cu, Co and Sn came out 0.5 to 1.2 J/m² too high. Pairs that reacted in the laboratory or were disputed were left out, though some are allowed here, such as Co on TiC. The angle was not scored, and the height is unchecked. Those six are all on the rock salt structure. Two that were found later, Cu on Mo₂C and Ag on Ti₂SnC, were missed by 0.1 and 0.2 J/m². The second was calculated to wet fully, so its value is just twice silver's surface energy. The other structures are unchecked, as are films of Sb, Bi and compounds.", "properties": {"work of adhesion": {"bar": "missed, with an error in a change of 1.30 J/m² where at most 0.45 was allowed, on 4 independent changes where 8 were needed", "least_change_taken_as_resolved": "1.5 J/m²"}}}, "warnings": ["This face's ending names its highest atoms, or an ionic crystal's highest cation, which needn't make up its whole outer plane."], "work_of_adhesion_J_per_m2": 6.27, "work_to_part_J_per_m2": 6.27, "work_to_part_before_sides_relax_J_per_m2": 6.45, "work_to_part_by_PET_MAD_J_per_m2": 6.02, "given_back_as_sides_relax_J_per_m2": {"film": 0.11, "ceramic": 0.08}, "contact_angle_degrees": 53, "metal_surface_energy_J_per_m2": 3.91, "ceramic_surface_energy_mean_of_both_faces_J_per_m2": 3.96, "first_layer_above_highest_ceramic_atom_angstrom": 2.26, "first_layer_to_nearest_ceramic_atom": {"W–Ta": {"least_angstrom": 2.69, "mean_angstrom": 2.75, "film_atoms": 10, "film_atoms_near_the_least": 10, "near_means_within_angstrom": 0.35}, "W–N": {"least_angstrom": 3.72, "mean_angstrom": 3.83, "film_atoms": 10, "film_atoms_near_the_least": 10, "near_means_within_angstrom": 0.35}}, "in_the_top_angstrom_of_a_cell_of_the_bare_face": "2 Ta", "area_angstrom2": 70.0, "film_principal_strains": [0.0052, -0.0151], "angle_as_laid_between_film_shortest_in_plane_bond_and_face_shortest_repeat_degrees": 19.1, "k_mesh": [5, 2, 1], "crystals": ["TaN is indexed in P-62m, with a = 5.189 Å, c = 2.904 Å, as DFT relaxed it. It started from the Crystallography Open Database's entry 2106407, which PET-MAD relaxed first."], "structure_relaxed_by_PET_MAD": {"cell_angstrom": [[5.189, 0.0, 0.0], [2.594, 13.481, 0.0], [0.0, 0.0, 27.105]], "elements": ["Ta", "Ta", "Ta", "N", "N", "N", "N", "N", "N", "N", "N", "N", "Ta", "Ta", "Ta", "Ta", "Ta", "Ta", "Ta", "Ta", "Ta", "N", "N", "N", "N", "N", "N", "N", "N", "N", "Ta", "Ta", "Ta", "Ta", "Ta", "Ta", "Ta", "Ta", "Ta", "N", "N", "N", "N", "N", "N", "N", "N", "N", "Ta", "Ta", "Ta", "Ta", "Ta", "Ta", "W", "W", "W", "W", "W", "W", "W", "W", "W", "W", "W", "W", "W", "W", "W", "W", "W", "W", "W", "W", "W", "W", "W", "W", "W", "W", "W", "W", "W", "W", "W", "W", "W", "W", "W", "W", "W", "W", "W", "W"], "positions_angstrom": [[7.783, 13.481, 5.5], [2.594, 4.494, 5.5], [5.189, 8.987, 5.5], [4.527, 13.481, 5.515], [4.527, 4.494, 5.515], [1.933, 8.987, 5.515], [1.628, 2.819, 5.515], [4.222, 7.313, 5.515], [6.816, 11.807, 5.515], [4.222, 1.674, 5.515], [1.628, 6.168, 5.515], [4.222, 10.662, 5.515], [5.189, 2.996, 6.701], [2.594, 7.49, 6.701], [5.189, 11.983, 6.701], [2.594, 1.498, 6.701], [5.189, 5.992, 6.701], [2.594, 10.486, 6.701], [0.0, 0.0, 8.281], [2.594, 4.494, 8.281], [5.189, 8.988, 8.281], [2.038, 0.0, 8.281], [4.632, 4.494, 8.281], [2.038, 8.988, 8.281], [1.576, 2.729, 8.281], [4.17, 7.223, 8.281], [6.765, 11.717, 8.281], [4.17, 1.765, 8.281], [1.576, 6.259, 8.281], [4.17, 10.752, 8.281], [5.185, 2.994, 9.713], [2.573, 7.491, 9.729], [5.206, 11.98, 9.72], [2.597, 1.498, 9.715], [5.168, 5.993, 9.718], [2.613, 10.483, 9.728], [2.621, 13.497, 11.318], [2.564, 4.49, 11.32], [5.182, 8.968, 11.38], [4.645, 13.477, 11.168], [4.586, 4.463, 11.157], [2.018, 9.0, 11.212], [1.58, 2.736, 11.182], [4.122, 7.24, 11.197], [6.839, 11.73, 11.17], [4.176, 1.747, 11.152], [1.513, 6.227, 11.204], [4.236, 10.754, 11.184], [5.187, 2.946, 12.599], [2.497, 7.462, 12.618], [5.327, 12.022, 12.598], [2.602, 1.498, 12.603], [5.043, 5.921, 12.588], [2.696, 10.473, 12.619], [7.822, 8.991, 14.981], [5.537, 7.672, 14.816], [8.449, 6.27, 14.921], [7.194, 11.695, 14.93], [10.114, 10.301, 14.836], [9.1, 15.717, 14.924], [6.741, 14.357, 14.819], [9.524, 13.03, 14.9], [8.705, 18.416, 14.866], [11.469, 17.075, 14.815], [9.263, 8.302, 17.145], [6.92, 6.96, 17.126], [4.601, 5.616, 17.111], [8.71, 11.0, 17.141], [6.37, 9.657, 17.148], [10.541, 15.047, 17.118], [8.182, 13.706, 17.113], [5.84, 12.348, 17.124], [10.038, 17.74, 17.099], [7.68, 16.402, 17.114], [7.814, 8.98, 19.37], [5.479, 7.632, 19.37], [8.333, 6.284, 19.37], [7.295, 11.676, 19.37], [10.149, 10.328, 19.37], [9.112, 15.721, 19.37], [6.776, 14.372, 19.37], [9.63, 13.024, 19.37], [8.593, 18.417, 19.37], [11.447, 17.069, 19.37], [9.241, 8.306, 21.605], [6.906, 6.958, 21.605], [4.571, 5.61, 21.605], [8.722, 11.002, 21.605], [6.387, 9.654, 21.605], [10.539, 15.046, 21.605], [8.204, 13.698, 21.605], [5.868, 12.35, 21.605], [10.02, 17.743, 21.605], [7.685, 16.395, 21.605]]}, "structure_relaxed_by_DFT": {"cell_angstrom": [[5.189, 0.0, 0.0], [2.594, 13.481, 0.0], [0.0, 0.0, 27.105]], "elements": ["Ta", "Ta", "Ta", "N", "N", "N", "N", "N", "N", "N", "N", "N", "Ta", "Ta", "Ta", "Ta", "Ta", "Ta", "Ta", "Ta", "Ta", "N", "N", "N", "N", "N", "N", "N", "N", "N", "Ta", "Ta", "Ta", "Ta", "Ta", "Ta", "Ta", "Ta", "Ta", "N", "N", "N", "N", "N", "N", "N", "N", "N", "Ta", "Ta", "Ta", "Ta", "Ta", "Ta", "W", "W", "W", "W", "W", "W", "W", "W", "W", "W", "W", "W", "W", "W", "W", "W", "W", "W", "W", "W", "W", "W", "W", "W", "W", "W", "W", "W", "W", "W", "W", "W", "W", "W", "W", "W", "W", "W", "W", "W"], "positions_angstrom": [[7.783, 13.481, 5.5], [2.594, 4.494, 5.5], [5.189, 8.987, 5.5], [4.527, 13.481, 5.515], [4.527, 4.494, 5.515], [1.933, 8.987, 5.515], [1.628, 2.819, 5.515], [4.222, 7.313, 5.515], [6.816, 11.807, 5.515], [4.222, 1.674, 5.515], [1.628, 6.168, 5.515], [4.222, 10.662, 5.515], [5.189, 2.996, 6.701], [2.594, 7.49, 6.701], [5.189, 11.983, 6.701], [2.594, 1.498, 6.701], [5.189, 5.992, 6.701], [2.594, 10.486, 6.701], [0.0, 0.0, 8.281], [2.594, 4.494, 8.281], [5.189, 8.988, 8.281], [2.038, 0.0, 8.281], [4.632, 4.494, 8.281], [2.038, 8.988, 8.281], [1.576, 2.729, 8.281], [4.17, 7.223, 8.281], [6.765, 11.717, 8.281], [4.17, 1.765, 8.281], [1.576, 6.259, 8.281], [4.17, 10.752, 8.281], [5.189, 2.998, 9.694], [2.57, 7.489, 9.701], [5.202, 11.988, 9.694], [2.602, 1.5, 9.693], [5.168, 5.99, 9.693], [2.61, 10.489, 9.699], [2.624, 13.501, 11.275], [2.566, 4.498, 11.314], [5.173, 8.988, 11.288], [4.65, 13.486, 11.147], [4.582, 4.471, 11.139], [2.018, 8.994, 11.179], [1.592, 2.743, 11.155], [4.125, 7.243, 11.164], [6.837, 11.73, 11.13], [4.192, 1.755, 11.134], [1.517, 6.241, 11.172], [4.217, 10.776, 11.171], [5.213, 2.95, 12.576], [2.498, 7.468, 12.58], [5.369, 12.005, 12.57], [2.608, 1.485, 12.572], [5.067, 5.94, 12.556], [2.672, 10.448, 12.581], [7.849, 8.955, 14.934], [5.543, 7.613, 14.788], [8.446, 6.213, 14.856], [7.234, 11.681, 14.89], [10.167, 10.263, 14.773], [9.109, 15.685, 14.893], [6.761, 14.33, 14.793], [9.556, 13.003, 14.859], [8.704, 18.362, 14.825], [11.463, 17.026, 14.787], [9.283, 8.256, 17.085], [6.94, 6.917, 17.075], [4.607, 5.578, 17.056], [8.731, 10.967, 17.089], [6.396, 9.626, 17.085], [10.55, 15.004, 17.074], [8.205, 13.676, 17.079], [5.864, 12.308, 17.067], [10.045, 17.699, 17.067], [7.694, 16.366, 17.072], [7.83, 8.946, 19.316], [5.496, 7.598, 19.316], [8.349, 6.25, 19.316], [7.312, 11.642, 19.316], [10.166, 10.294, 19.316], [9.128, 15.687, 19.316], [6.793, 14.338, 19.316], [9.647, 12.99, 19.316], [8.609, 18.383, 19.316], [11.463, 17.035, 19.316], [9.258, 8.272, 21.552], [6.922, 6.924, 21.552], [4.588, 5.576, 21.552], [8.739, 10.968, 21.552], [6.404, 9.62, 21.552], [10.555, 15.012, 21.552], [8.22, 13.664, 21.552], [5.885, 12.316, 21.552], [10.036, 17.709, 21.552], [7.701, 16.361, 21.552]]}, "run_times": ["search of a film's placings with PET-MAD (94 atoms): 48 s on 16 vCPUs (AMD EPYC).", "r²SCAN+rVV10 relaxation of a slab, 5 runs (40 to 94 atoms): 28 to 152 s each on 16 vCPUs (AMD EPYC, Intel Xeon)."]}